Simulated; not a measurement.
{"formula": "SrRuO3", "space_group": "Cm", "property": "Mössbauer parameters", "of": {"nucleus": "99Ru"}, "method": {"name": "r²SCAN", "program": "dft", "known_error": "In our tests its isomer shifts missed 11 measured ones by 0.06 mm/s on average, of a range of 1.9."}, "notes": ["The parameters are for atoms at rest. Velocities are for the γ ray of 89.4 keV. The coupling is eQVzz, for the excited level's tabulated quadrupole moment Q of +231 mb (Stone, IAEA, INDC(NDS)-0833, 2021). A site's number counts its element's sites in the structure's order.", "The hyperfine field rests on the calculated magnetic order, leaves out its orbital and dipolar parts, which can be as large, and isn't given as a value. In our tests on two oxides, with parallel spins, it was 0.9 and 2.9 times the measured one.", "The isomer shift is against Ru metal, from the density at the nucleus by a straight line that is fitted to the measured shifts of 11 sites. Four of those are complex ions, which we calculated in salts of our own choice. We haven't compared this nucleus's calculated couplings with measured ones.", "The gradients are those of the magnetic state, whose order, uneven filling of the orbitals or slight distortion can give a site a gradient or an asymmetry that the structure's symmetry forbids.", "The gradient at Ru depends on how its open d shell is filled, which spin–orbit coupling, left out here, can change. In our tests on four salts of Fe with nearly degenerate d orbitals, the splittings were mostly 1.6 to 3 times too large.", "The remaining notes are on the crystal's structure and ground state.", "r²SCAN can choose the wrong magnetic order, or give one to a crystal that really has none."], "caution": "The crystal's structure or ground state is in some doubt; see the notes after the results.", "structure": {"cell": {"a": 9.698, "b": 5.607, "c": 7.668, "beta": 113.41}, "sites": [["Sr", "2a", 0, 0, 0], ["Sr", "2a", 0.1979, 0, 0.6389], ["Sr", "2a", 0.42, 0, 0.2804], ["Ru", "2a", 0.5797, 0, 0.7977], ["Ru", "2a", 0.7222, 0, 0.1471], ["Ru", "2a", 0.8164, 0, 0.4994], ["O", "2a", 0.5025, 0, 0.004], ["O", "2a", 0.6497, 0, 0.5942], ["O", "2a", 0.9411, 0, 0.3426], ["O", "4b", 0.1999, 0.2475, 0.3148], ["O", "4b", 0.2358, 0.2629, 0.9587], ["O", "4b", 0.4316, 0.2573, 0.6811]], "relaxed_in": "r²SCAN", "starting_structure": "a calculated one from the Open Quantum Materials Database"}, "values": {"sites": {"Ru1": {"isomer_shift_mm_per_s": -0.25, "quadrupole_coupling_mm_per_s": -0.57, "Vzz_1e21_V_per_m2": -7.36, "asymmetry": 0.15, "Vzz_axis": "at 66° to its shortest bond (to O)", "contact_hyperfine_field_T": null}, "Ru2": {"isomer_shift_mm_per_s": -0.21, "quadrupole_coupling_mm_per_s": 1.03, "Vzz_1e21_V_per_m2": 13.4, "asymmetry": 0.44, "Vzz_axis": "at 86° to its shortest bond (to O)", "contact_hyperfine_field_T": null}, "Ru3": {"isomer_shift_mm_per_s": -0.26, "quadrupole_coupling_mm_per_s": -0.26, "Vzz_1e21_V_per_m2": -3.37, "asymmetry": 0.61, "Vzz_axis": "at 46° to its shortest bond (to O)", "contact_hyperfine_field_T": null}}, "mean_isomer_shift_mm_per_s": -0.24}, "ground_state": {"method": "r²SCAN", "program": "dft", "energy_above_hull_meV_per_atom": 51, "magnetic_order": "antiferromagnetic"}, "notes_on_the_results": {"notes": ["At Ru1 the calculation gives a contact hyperfine field of size 25.9 T.", "At Ru2 the calculation gives a contact hyperfine field of size 18.0 T.", "At Ru3 the calculation gives a contact hyperfine field of size 26.7 T.", "By Löwdin's projections, Ru1's d orbitals hold 6.29 electrons, and dxy + dx²−y² − (dxz + dyz)/2 − dz² is −0.18, with z along the axis of Vzz; Ru2's d orbitals hold 6.37 electrons, and dxy + dx²−y² − (dxz + dyz)/2 − dz² is +0.39, with z along the axis of Vzz; Ru3's d orbitals hold 6.29 electrons, and dxy + dx²−y² − (dxz + dyz)/2 − dz² is −0.04, with z along the axis of Vzz. These counts move charge from anions to cations, so they compare only between sites with like neighbours, and to about 0.03 electron. A positive imbalance makes Vzz more positive, but uneven p orbitals, which aren't counted, often outweigh it.", "The remaining notes are on the crystal's structure and ground state.", "The crystal's relaxation began in space group R-3m with 15 atoms in the primitive cell, and didn't keep that symmetry.", "The crystal lies 51 meV per atom above another structure of this formula, one from the Materials Project in space group Pnma.", "Against the structure on which the magnetic orders were first compared, the lowest one's relaxation strains the crystal by up to 2.0% and shifts atoms by up to 0.52 Å.", "Without a U, the gap in r²SCAN of a compound with moments on an open d shell can be several times too narrow.", "The ground state leaves out spin–orbit coupling, which is strong on Ru, and can change or remove the moments, and with them the order and any gap."]}, "run_times": {"this_property": ["r²SCAN single point with electric field gradients (30 atoms, 250 k-points, spin-polarised): 2.9 min on 16 vCPUs (AMD EPYC).", "r²SCAN single point (30 atoms, 250 k-points, spin-polarised): 2.8 min on 16 vCPUs (AMD EPYC).", "Together these used 90 vCPU-minutes."]}}